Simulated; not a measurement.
{"series": "Fluorite oxides, in a cell of 32 formula units, as a (101) film at +3% strain", "what_changes": "the host", "about": "These values are gathered from the members' own records, and the series may have further members that aren't given here. A pair of members is compared in the methods that have both. The methods disagree on it if two put it in opposite orders, each by more than any stated margin, and it's otherwise too close to tell if one is within that margin. Signs are counted likewise. A percentage is null where the mean size is within the margin. Agreement between methods doesn't show that they're right.", "quantities": [{"quantity": "the monoclinic (P2₁/c) phase's energy over that of the polar phase in the film's named orientation, in meV per formula unit", "methods_and_checks": ["DFT, from structures that the learned potential PET-MAD proposed. Each semilocal functional has its own relaxations, and any other method is a single point on those of r²SCAN+rVV10. A film is a bulk cell, strained from its own composition's stress-free polar phase. This phase takes its lowest orientation on that plane in r²SCAN+rVV10, while the polar one that it's set against isn't turned. The other methods mostly keep that orientation, which needn't be their lowest. The nearest checks against measurements follow, for r²SCAN+rVV10. The tetragonal phase's energy over the monoclinic's at 0 K, against the heats of that change in hot HfO2 and ZrO2: 28% too high on 2 values (mark 30%); the change is 98% off. This missed our marks. Whether the dopants with which one lab found a high remanent polarisation (Y, La, Sr, Ba, Nd, Sm and Er) favour polar over monoclinic HfO2, at 6.25%, more than those with a low one (Al, Ga, In, Mg, Co and Ni): 42 of 42 pairs go the right way. This met our marks. The order within either group wasn't tested. Which way HfO2's phases move with more Y, Sr, Ba, Mg or Ce, against experiment: 5 of 6 go the right way. This met our marks. The wrong one is Mg's."], "members": [{"member": "Hf0.5Zr0.5O2", "r²SCAN+rVV10": -54.6, "r²SCAN": -57.7, "PBEsol": -59.7, "LDA": -55.9, "HSE06": -50.6}, {"member": "HfO2", "r²SCAN+rVV10": -57.9, "r²SCAN": -61.6, "PBEsol": -62.1, "LDA": -58.4, "HSE06": -38.6}, {"member": "ZrO2", "r²SCAN+rVV10": -53.5, "r²SCAN": -56.1, "PBEsol": -59.5, "LDA": -55.7, "HSE06": -62.2}], "agreement": {"margin": 2.0, "all methods": {"on_each_member's_sign": {"agree": 3, "disagree": 0}, "on_each_pair's_order": {"agree": 0, "disagree": 2, "too_close_to_tell": 1}}, "r²SCAN against r²SCAN+rVV10": {"on_each_member's_sign": {"agree": 3, "disagree": 0}, "on_each_pair's_order": {"agree": 2, "disagree": 0, "too_close_to_tell": 1}, "mean_difference": -3.13, "mean_absolute_difference_as_percent_of_the_mean_size": 5.7, "mean_absolute_difference_in_changes_between_members_as_percent_of_their_mean_size": 25.0}, "PBEsol against r²SCAN+rVV10": {"on_each_member's_sign": {"agree": 3, "disagree": 0}, "on_each_pair's_order": {"agree": 2, "disagree": 0, "too_close_to_tell": 1}, "mean_difference": -5.1, "mean_absolute_difference_as_percent_of_the_mean_size": 9.2, "mean_absolute_difference_in_changes_between_members_as_percent_of_their_mean_size": 40.9}, "LDA against r²SCAN+rVV10": {"on_each_member's_sign": {"agree": 3, "disagree": 0}, "on_each_pair's_order": {"agree": 2, "disagree": 0, "too_close_to_tell": 1}, "mean_difference": -1.33, "mean_absolute_difference_as_percent_of_the_mean_size": 2.4, "mean_absolute_difference_in_changes_between_members_as_percent_of_their_mean_size": 38.6}, "HSE06 against r²SCAN+rVV10": {"on_each_member's_sign": {"agree": 3, "disagree": 0}, "on_each_pair's_order": {"agree": 0, "disagree": 2, "too_close_to_tell": 1}, "mean_difference": 4.87, "mean_absolute_difference_as_percent_of_the_mean_size": 19.3, "mean_absolute_difference_in_changes_between_members_as_percent_of_their_mean_size": 636.4}}}, {"quantity": "the tetragonal (P4₂/nmc) phase's energy over that of the polar phase in the film's named orientation, in meV per formula unit", "methods_and_checks": ["DFT, from structures that the learned potential PET-MAD proposed. Each semilocal functional has its own relaxations, and any other method is a single point on those of r²SCAN+rVV10. A film is a bulk cell, strained from its own composition's stress-free polar phase. This phase takes its lowest orientation on that plane in r²SCAN+rVV10, while the polar one that it's set against isn't turned. The other methods mostly keep that orientation, which needn't be their lowest. The nearest checks against measurements follow, for r²SCAN+rVV10. The tetragonal phase's energy over the monoclinic's at 0 K, against the heats of that change in hot HfO2 and ZrO2: 28% too high on 2 values (mark 30%); the change is 98% off. This missed our marks. Whether the dopants with which one lab found a high remanent polarisation (Y, La, Sr, Ba, Nd, Sm and Er) favour polar over monoclinic HfO2, at 6.25%, more than those with a low one (Al, Ga, In, Mg, Co and Ni): 42 of 42 pairs go the right way. This met our marks. The order within either group wasn't tested. Which way HfO2's phases move with more Y, Sr, Ba, Mg or Ce, against experiment: 5 of 6 go the right way. This met our marks. The wrong one is Mg's."], "members": [{"member": "Hf0.5Zr0.5O2", "note": "Its own record lists a doubt. The cell that is listed as tetragonal is so only on average. It has distorted with the cell's own period, and only 38% of the Hf and Zr that could have eight bonds keep them. An undistorted tetragonal phase would lie higher.", "r²SCAN+rVV10": 11.9, "r²SCAN": 9.7, "PBEsol": 6.7, "LDA": 4.7, "HSE06": 11.5}, {"member": "HfO2", "note": "Its own record lists a doubt. The cell that is listed as tetragonal is so only on average. It has distorted with the cell's own period, and only 25% of the Hf and Zr that could have eight bonds keep them. An undistorted tetragonal phase would lie higher.", "r²SCAN+rVV10": 27.7, "r²SCAN": 25.3, "PBEsol": 21.2, "LDA": 21.7, "HSE06": 29.6}, {"member": "ZrO2", "note": "Its own record lists a doubt. The cell that is listed as tetragonal is so only on average. It has distorted with the cell's own period, and only 50% of the Hf and Zr that could have eight bonds keep them. An undistorted tetragonal phase would lie higher.", "r²SCAN+rVV10": 1.4, "r²SCAN": 0.2, "PBEsol": -2.7, "LDA": -6.9, "HSE06": -0.2}], "agreement": {"margin": 2.0, "all methods": {"on_each_member's_sign": {"agree": 2, "disagree": 0, "too_close_to_tell": 1}, "on_each_pair's_order": {"agree": 3, "disagree": 0}}, "r²SCAN against r²SCAN+rVV10": {"on_each_member's_sign": {"agree": 2, "disagree": 0, "too_close_to_tell": 1}, "on_each_pair's_order": {"agree": 3, "disagree": 0}, "mean_difference": -1.93, "mean_absolute_difference_as_percent_of_the_mean_size": 14.1, "mean_absolute_difference_in_changes_between_members_as_percent_of_their_mean_size": 4.6}, "PBEsol against r²SCAN+rVV10": {"on_each_member's_sign": {"agree": 2, "disagree": 0, "too_close_to_tell": 1}, "on_each_pair's_order": {"agree": 3, "disagree": 0}, "mean_difference": -5.27, "mean_absolute_difference_as_percent_of_the_mean_size": 38.5}, "LDA against r²SCAN+rVV10": {"on_each_member's_sign": {"agree": 2, "disagree": 0, "too_close_to_tell": 1}, "on_each_pair's_order": {"agree": 3, "disagree": 0}, "mean_difference": -7.17, "mean_absolute_difference_as_percent_of_the_mean_size": 52.4, "mean_absolute_difference_in_changes_between_members_as_percent_of_their_mean_size": 8.7}, "HSE06 against r²SCAN+rVV10": {"on_each_member's_sign": {"agree": 2, "disagree": 0, "too_close_to_tell": 1}, "on_each_pair's_order": {"agree": 3, "disagree": 0}, "mean_difference": -0.0333, "mean_absolute_difference_as_percent_of_the_mean_size": 9.5, "mean_absolute_difference_in_changes_between_members_as_percent_of_their_mean_size": 13.3}}}, {"quantity": "the best-oriented polar phase's energy over that of the polar phase in the film's named orientation, in meV per formula unit", "methods_and_checks": ["DFT, from structures that the learned potential PET-MAD proposed. Each semilocal functional has its own relaxations, and any other method is a single point on those of r²SCAN+rVV10. A film is a bulk cell, strained from its own composition's stress-free polar phase. This phase takes its lowest orientation on that plane in r²SCAN+rVV10, while the polar one that it's set against isn't turned. The other methods mostly keep that orientation, which needn't be their lowest. The nearest checks against measurements follow, for r²SCAN+rVV10. The tetragonal phase's energy over the monoclinic's at 0 K, against the heats of that change in hot HfO2 and ZrO2: 28% too high on 2 values (mark 30%); the change is 98% off. This missed our marks. Whether the dopants with which one lab found a high remanent polarisation (Y, La, Sr, Ba, Nd, Sm and Er) favour polar over monoclinic HfO2, at 6.25%, more than those with a low one (Al, Ga, In, Mg, Co and Ni): 42 of 42 pairs go the right way. This met our marks. The order within either group wasn't tested. Which way HfO2's phases move with more Y, Sr, Ba, Mg or Ce, against experiment: 5 of 6 go the right way. This met our marks. The wrong one is Mg's."], "members": [{"member": "Hf0.5Zr0.5O2", "r²SCAN+rVV10": 0.0, "r²SCAN": 0.0, "PBEsol": 0.0, "LDA": 0.0, "HSE06": 0.0}, {"member": "HfO2", "r²SCAN+rVV10": 0.0, "r²SCAN": 0.0, "PBEsol": 0.0, "LDA": 0.0, "HSE06": 0.0}, {"member": "ZrO2", "r²SCAN+rVV10": 0.0, "r²SCAN": 0.0, "PBEsol": 0.0, "LDA": 0.0, "HSE06": -0.1}], "agreement": {"margin": 2.0, "all methods": {"on_each_member's_sign": {"agree": 0, "disagree": 0, "too_close_to_tell": 3}, "on_each_pair's_order": {"agree": 0, "disagree": 0, "too_close_to_tell": 3}}, "r²SCAN against r²SCAN+rVV10": {"on_each_member's_sign": {"agree": 0, "disagree": 0, "too_close_to_tell": 3}, "on_each_pair's_order": {"agree": 0, "disagree": 0, "too_close_to_tell": 3}, "mean_difference": 0.0, "mean_absolute_difference_as_percent_of_the_mean_size": null, "mean_absolute_difference_in_changes_between_members_as_percent_of_their_mean_size": null}, "PBEsol against r²SCAN+rVV10": {"on_each_member's_sign": {"agree": 0, "disagree": 0, "too_close_to_tell": 3}, "on_each_pair's_order": {"agree": 0, "disagree": 0, "too_close_to_tell": 3}, "mean_difference": 0.0, "mean_absolute_difference_as_percent_of_the_mean_size": null, "mean_absolute_difference_in_changes_between_members_as_percent_of_their_mean_size": null}, "LDA against r²SCAN+rVV10": {"on_each_member's_sign": {"agree": 0, "disagree": 0, "too_close_to_tell": 3}, "on_each_pair's_order": {"agree": 0, "disagree": 0, "too_close_to_tell": 3}, "mean_difference": 0.0, "mean_absolute_difference_as_percent_of_the_mean_size": null, "mean_absolute_difference_in_changes_between_members_as_percent_of_their_mean_size": null}, "HSE06 against r²SCAN+rVV10": {"on_each_member's_sign": {"agree": 0, "disagree": 0, "too_close_to_tell": 3}, "on_each_pair's_order": {"agree": 0, "disagree": 0, "too_close_to_tell": 3}, "mean_difference": -0.0333, "mean_absolute_difference_as_percent_of_the_mean_size": null, "mean_absolute_difference_in_changes_between_members_as_percent_of_their_mean_size": null}}}, {"quantity": "the polar phase's gap, in eV", "methods_and_checks": ["DFT, from structures that the learned potential PET-MAD proposed. Each semilocal functional has its own relaxations, and any other method is a single point on those of r²SCAN+rVV10. A film is a bulk cell, strained from its own composition's stress-free polar phase. The gap counts a defect's level. The nearest checks against measurements follow. The HSE06 gap, against a film of Hf0.5Zr0.5O2: 6% too high on 1 value (mark 10%). This met our marks."], "members": [{"member": "Hf0.5Zr0.5O2", "r²SCAN+rVV10": 4.42, "r²SCAN": 4.47, "PBEsol": 3.89, "LDA": 3.87, "HSE06": 5.56}, {"member": "HfO2", "r²SCAN+rVV10": 4.85, "r²SCAN": 4.88, "PBEsol": 4.26, "LDA": 4.22, "HSE06": 6.02}, {"member": "ZrO2", "r²SCAN+rVV10": 4.28, "r²SCAN": 4.34, "PBEsol": 3.75, "LDA": 3.74, "HSE06": 5.41}], "agreement": {"margin": 0.03, "all methods": {"on_each_member's_sign": {"agree": 3, "disagree": 0}, "on_each_pair's_order": {"agree": 3, "disagree": 0}}, "r²SCAN against r²SCAN+rVV10": {"on_each_member's_sign": {"agree": 3, "disagree": 0}, "on_each_pair's_order": {"agree": 3, "disagree": 0}, "mean_difference": 0.0467, "mean_absolute_difference_as_percent_of_the_mean_size": 1.0, "mean_absolute_difference_in_changes_between_members_as_percent_of_their_mean_size": 5.3}, "PBEsol against r²SCAN+rVV10": {"on_each_member's_sign": {"agree": 3, "disagree": 0}, "on_each_pair's_order": {"agree": 3, "disagree": 0}, "mean_difference": -0.55, "mean_absolute_difference_as_percent_of_the_mean_size": 12.2, "mean_absolute_difference_in_changes_between_members_as_percent_of_their_mean_size": 10.5}, "LDA against r²SCAN+rVV10": {"on_each_member's_sign": {"agree": 3, "disagree": 0}, "on_each_pair's_order": {"agree": 3, "disagree": 0}, "mean_difference": -0.573, "mean_absolute_difference_as_percent_of_the_mean_size": 12.7, "mean_absolute_difference_in_changes_between_members_as_percent_of_their_mean_size": 15.8}, "HSE06 against r²SCAN+rVV10": {"on_each_member's_sign": {"agree": 3, "disagree": 0}, "on_each_pair's_order": {"agree": 3, "disagree": 0}, "mean_difference": 1.15, "mean_absolute_difference_as_percent_of_the_mean_size": 25.4, "mean_absolute_difference_in_changes_between_members_as_percent_of_their_mean_size": 7.0}}}, {"quantity": "the barrier to uniform reversal by the tetragonal structure, in meV per formula unit", "methods_and_checks": ["DFT, from structures that the learned potential PET-MAD proposed. Each semilocal functional has its own relaxations, and any other method is a single point on those of r²SCAN+rVV10. A film is a bulk cell, strained from its own composition's stress-free polar phase. A barrier is its top over the starting state, so it leaves out the larger climb from any lower structure on the way. Barriers have no measured values. The nearest checks against measurements follow, for r²SCAN+rVV10. The steepest slope of a uniform reversal's energy against its polarisation, on the route where it's least, against the coercive fields along c of (111) HfO2 films with Ce, Y or Zr: 7.7 times as large on 5 values (mark 50%). This missed our marks. Films switch by nuclei and moving walls."], "members": [{"member": "Hf0.5Zr0.5O2", "note": "No value, for a reason that its own record gives."}, {"member": "HfO2", "note": "Its own record lists a doubt. In LDA the band by the tetragonal structure settled on another way than in r²SCAN+rVV10, so its top (30.9 meV per formula unit) isn't counted as this route's barrier.", "r²SCAN+rVV10": 34.3, "r²SCAN": 31.4, "PBEsol": 28.1, "HSE06": 35.5}, {"member": "ZrO2", "note": "Its own record lists a doubt. In r²SCAN the band by the tetragonal structure falls into another phase, and has its top between two forms of that, so its top (3.0 meV per formula unit) isn't counted as this route's barrier.", "r²SCAN+rVV10": 8.4, "PBEsol": 7.7, "LDA": 12.3, "HSE06": 2.0}], "agreement": {"margin": 2.0, "all methods": {"on_each_member's_sign": {"agree": 1, "disagree": 0, "too_close_to_tell": 1}, "on_each_pair's_order": {"agree": 1, "disagree": 0}}, "PBEsol against r²SCAN+rVV10": {"on_each_member's_sign": {"agree": 2, "disagree": 0}, "on_each_pair's_order": {"agree": 1, "disagree": 0}, "mean_difference": -3.45, "mean_absolute_difference_as_percent_of_the_mean_size": 16.2, "mean_absolute_difference_in_changes_between_members_as_percent_of_their_mean_size": 21.2}, "HSE06 against r²SCAN+rVV10": {"on_each_member's_sign": {"agree": 1, "disagree": 0, "too_close_to_tell": 1}, "on_each_pair's_order": {"agree": 1, "disagree": 0}, "mean_difference": -2.6, "mean_absolute_difference_as_percent_of_the_mean_size": 17.8, "mean_absolute_difference_in_changes_between_members_as_percent_of_their_mean_size": 29.3}}}, {"quantity": "the barrier to uniform reversal across the cation planes, in meV per formula unit", "methods_and_checks": ["DFT, from structures that the learned potential PET-MAD proposed. Each semilocal functional has its own relaxations, and any other method is a single point on those of r²SCAN+rVV10. A film is a bulk cell, strained from its own composition's stress-free polar phase. A barrier is its top over the starting state, so it leaves out the larger climb from any lower structure on the way. Barriers have no measured values. The nearest checks against measurements follow, for r²SCAN+rVV10. The steepest slope of a uniform reversal's energy against its polarisation, on the route where it's least, against the coercive fields along c of (111) HfO2 films with Ce, Y or Zr: 7.7 times as large on 5 values (mark 50%). This missed our marks. Films switch by nuclei and moving walls."], "members": [{"member": "Hf0.5Zr0.5O2", "r²SCAN+rVV10": 195.2, "r²SCAN": 208.7, "PBEsol": 195.5, "LDA": 195.2, "HSE06": 226.1}, {"member": "HfO2", "r²SCAN+rVV10": 212.3, "r²SCAN": 226.0, "PBEsol": 211.3, "LDA": 210.7, "HSE06": 239.6}, {"member": "ZrO2", "r²SCAN+rVV10": 177.5, "r²SCAN": 191.0, "PBEsol": 179.2, "LDA": 178.8, "HSE06": 212.7}], "agreement": {"margin": 2.0, "all methods": {"on_each_member's_sign": {"agree": 3, "disagree": 0}, "on_each_pair's_order": {"agree": 3, "disagree": 0}}, "r²SCAN against r²SCAN+rVV10": {"on_each_member's_sign": {"agree": 3, "disagree": 0}, "on_each_pair's_order": {"agree": 3, "disagree": 0}, "mean_difference": 13.6, "mean_absolute_difference_as_percent_of_the_mean_size": 7.0, "mean_absolute_difference_in_changes_between_members_as_percent_of_their_mean_size": 0.6}, "PBEsol against r²SCAN+rVV10": {"on_each_member's_sign": {"agree": 3, "disagree": 0}, "on_each_pair's_order": {"agree": 3, "disagree": 0}, "mean_difference": 0.333, "mean_absolute_difference_as_percent_of_the_mean_size": 0.5, "mean_absolute_difference_in_changes_between_members_as_percent_of_their_mean_size": 7.8}, "LDA against r²SCAN+rVV10": {"on_each_member's_sign": {"agree": 3, "disagree": 0}, "on_each_pair's_order": {"agree": 3, "disagree": 0}, "mean_difference": -0.1, "mean_absolute_difference_as_percent_of_the_mean_size": 0.5, "mean_absolute_difference_in_changes_between_members_as_percent_of_their_mean_size": 8.3}, "HSE06 against r²SCAN+rVV10": {"on_each_member's_sign": {"agree": 3, "disagree": 0}, "on_each_pair's_order": {"agree": 3, "disagree": 0}, "mean_difference": 31.1, "mean_absolute_difference_as_percent_of_the_mean_size": 16.0, "mean_absolute_difference_in_changes_between_members_as_percent_of_their_mean_size": 22.7}}}, {"quantity": "the barrier on the lowest free path found, in meV per formula unit", "methods_and_checks": ["DFT, from structures that the learned potential PET-MAD proposed. Each semilocal functional has its own relaxations, and any other method is a single point on those of r²SCAN+rVV10. A film is a bulk cell, strained from its own composition's stress-free polar phase. A barrier is its top over the starting state, so it leaves out the larger climb from any lower structure on the way. On a free path the rows of atoms needn't reverse in step, so its barrier depends on the cell's size. The main method is r²SCAN+rVV10. The other methods have only the saddle that is highest in the main one. Barriers have no measured values. The nearest checks against measurements follow, for r²SCAN+rVV10. The steepest slope of a uniform reversal's energy against its polarisation, on the route where it's least, against the coercive fields along c of (111) HfO2 films with Ce, Y or Zr: 7.7 times as large on 5 values (mark 50%). This missed our marks. Films switch by nuclei and moving walls."], "members": [{"member": "Hf0.5Zr0.5O2", "note": "Its rows are in step at its top. Its own record lists a doubt. In PET-MAD the free path passes through a structure 18 meV per formula unit below both polar states. The barrier that is given counts from the start, and the climb out of that structure is larger. The structure found as the free path's top lies no higher than an end of its path in r²SCAN (-2.3 meV per formula unit), PBEsol (0.3 meV per formula unit) and HSE06 (-3.7 meV per formula unit), so it's no top there, and isn't given as a barrier.", "LDA": 10.6}, {"member": "HfO2", "note": "Its rows are in step at its top. Its own record lists a doubt. The structure found as the free path's top lies no higher than an end of its path in r²SCAN (-3.9 meV per formula unit) and PBEsol (-0.6 meV per formula unit), so it's no top there, and isn't given as a barrier. On the free path HSE06 has only a point at the r²SCAN+rVV10 top, and is much lower there. Its own top may lie elsewhere on that path and be higher. The free path's top lies at 1.29 eV a cell in PET-MAD and 0.69 in r²SCAN+rVV10, where an atom has moved 0.45 Å from the path. So the search is a poor guide here, and it wasn't tested that this saddle still joins the two states.", "LDA": 10.1, "HSE06": 14.0}, {"member": "ZrO2", "note": "Its own record lists a doubt. In r²SCAN and PBEsol no saddle was found near the free path's top, so it has no value there. The structure found as the free path's top lies no higher than an end of its path in HSE06 (-2.1 meV per formula unit), so it's no top there, and isn't given as a barrier.", "r²SCAN+rVV10": 7.2, "LDA": 10.0}]}, {"quantity": "the polarisation that reverses by the tetragonal structure, in μC/cm²", "methods_and_checks": ["DFT, from structures that the learned potential PET-MAD proposed. Each semilocal functional has its own relaxations, and any other method is a single point on those of r²SCAN+rVV10. A film is a bulk cell, strained from its own composition's stress-free polar phase. The nearest checks against measurements follow, for r²SCAN+rVV10. The polarisation by the tetragonal route, against spontaneous ones inferred from Y-doped HfO2 films: 12% off on 3 values (mark 20%). This met our marks. That polarisation, against √3 times the remanent one of (111) HfO2 films with Ce, Y or Zr: 2.1 times as large on 5 values (mark 20%); the changes are 46% off; 2 of 2 go the right way. This missed our marks. A remanent value counts only the part of a film that is polar and switches."], "members": [{"member": "Hf0.5Zr0.5O2", "r²SCAN+rVV10": 43.0, "r²SCAN": 38.5, "PBEsol": 43.7, "LDA": 47.5}, {"member": "HfO2", "r²SCAN+rVV10": 44.1, "r²SCAN": 40.4, "PBEsol": 44.7, "LDA": 48.4}, {"member": "ZrO2", "r²SCAN+rVV10": 41.8, "r²SCAN": 37.0, "PBEsol": 42.7, "LDA": 46.7}], "agreement": {"margin": 0.3, "all methods": {"on_each_member's_sign": {"agree": 3, "disagree": 0}, "on_each_pair's_order": {"agree": 3, "disagree": 0}}, "r²SCAN against r²SCAN+rVV10": {"on_each_member's_sign": {"agree": 3, "disagree": 0}, "on_each_pair's_order": {"agree": 3, "disagree": 0}, "mean_difference": -4.33, "mean_absolute_difference_as_percent_of_the_mean_size": 10.1, "mean_absolute_difference_in_changes_between_members_as_percent_of_their_mean_size": 47.8}, "PBEsol against r²SCAN+rVV10": {"on_each_member's_sign": {"agree": 3, "disagree": 0}, "on_each_pair's_order": {"agree": 3, "disagree": 0}, "mean_difference": 0.733, "mean_absolute_difference_as_percent_of_the_mean_size": 1.7, "mean_absolute_difference_in_changes_between_members_as_percent_of_their_mean_size": 13.0}, "LDA against r²SCAN+rVV10": {"on_each_member's_sign": {"agree": 3, "disagree": 0}, "on_each_pair's_order": {"agree": 3, "disagree": 0}, "mean_difference": 4.57, "mean_absolute_difference_as_percent_of_the_mean_size": 10.6, "mean_absolute_difference_in_changes_between_members_as_percent_of_their_mean_size": 26.1}}}, {"quantity": "the polarisation that reverses across the cation planes, in μC/cm²", "methods_and_checks": ["DFT, from structures that the learned potential PET-MAD proposed. Each semilocal functional has its own relaxations, and any other method is a single point on those of r²SCAN+rVV10. A film is a bulk cell, strained from its own composition's stress-free polar phase. The nearest checks against measurements follow, for r²SCAN+rVV10. The polarisation by the tetragonal route, against spontaneous ones inferred from Y-doped HfO2 films: 12% off on 3 values (mark 20%). This met our marks. That polarisation, against √3 times the remanent one of (111) HfO2 films with Ce, Y or Zr: 2.1 times as large on 5 values (mark 20%); the changes are 46% off; 2 of 2 go the right way. This missed our marks. A remanent value counts only the part of a film that is polar and switches."], "members": [{"member": "Hf0.5Zr0.5O2", "r²SCAN+rVV10": 74.1, "r²SCAN": 77.9, "PBEsol": 73.8, "LDA": 72.1}, {"member": "HfO2", "r²SCAN+rVV10": 74.0, "r²SCAN": 76.9, "PBEsol": 73.6, "LDA": 72.3}, {"member": "ZrO2", "r²SCAN+rVV10": 74.5, "r²SCAN": 78.6, "PBEsol": 74.2, "LDA": 72.2}], "agreement": {"margin": 0.3, "all methods": {"on_each_member's_sign": {"agree": 3, "disagree": 0}, "on_each_pair's_order": {"agree": 0, "disagree": 0, "too_close_to_tell": 3}}, "r²SCAN against r²SCAN+rVV10": {"on_each_member's_sign": {"agree": 3, "disagree": 0}, "on_each_pair's_order": {"agree": 2, "disagree": 0, "too_close_to_tell": 1}, "mean_difference": 3.6, "mean_absolute_difference_as_percent_of_the_mean_size": 4.9, "mean_absolute_difference_in_changes_between_members_as_percent_of_their_mean_size": 240.0}, "PBEsol against r²SCAN+rVV10": {"on_each_member's_sign": {"agree": 3, "disagree": 0}, "on_each_pair's_order": {"agree": 2, "disagree": 0, "too_close_to_tell": 1}, "mean_difference": -0.333, "mean_absolute_difference_as_percent_of_the_mean_size": 0.4, "mean_absolute_difference_in_changes_between_members_as_percent_of_their_mean_size": 20.0}, "LDA against r²SCAN+rVV10": {"on_each_member's_sign": {"agree": 3, "disagree": 0}, "on_each_pair's_order": {"agree": 0, "disagree": 0, "too_close_to_tell": 3}, "mean_difference": -2.0, "mean_absolute_difference_as_percent_of_the_mean_size": 2.7, "mean_absolute_difference_in_changes_between_members_as_percent_of_their_mean_size": 120.0}}}]}